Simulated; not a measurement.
{"formula": "C16H16CuN2O10", "space_group": "P-1", "property": "effective masses", "method": {"name": "r²SCAN+rVV10 without spin–orbit coupling or phonons, as the bare bands' conductivity masses, averaged over each edge's carriers at 300 K", "program": "The DFT code and BoltzTraP2 26.3.1"}, "notes": ["A carrier's mass is the harmonic mean over directions.", "The distance to the next band is the least at one k-point, among the states within 0.1 eV of the edge.", "A density-of-states mass is that of one band with both spins which would hold as many carriers.", "The moments are held in their order, which a real crystal may have lost at 300 K. Another order, even of nearly the same energy, can halve or double a heavy mass.", "Values are capped at 50 mₑ. A heavier mass is only rough, and the interpolation's noise can make it far too light.", "Coordinates of k are in the reciprocal axes of the conventional cell.", "The remaining notes are on the crystal's structure and ground state.", "Without a U, the gap in r²SCAN+rVV10 of a compound with moments on an open d shell can be several times too narrow.", "r²SCAN+rVV10 can choose the wrong magnetic order, or give one to a crystal that really has none."], "caution": "Some of these results are doubtful; see the notes after them.", "values": {"electron_mass_mₑ": 15, "electron_masses_by_direction_mₑ": {"at 25° from [1−11]": 11, "at 13° from [1−1−1]": 13, "at 26° from [110]": 27}, "electron_density_of_states_mass_mₑ": 9.9, "effective_density_of_conduction_states_at_300_K_per_cm3": 7.9e+20, "conduction_bottom_at": "zone-boundary point k = (0.5, 0, 0)", "distance_to_the_next_conduction_band_of_its_spin_eV": 0.01, "distance_to_the_conduction_bottom_of_the_other_spin_eV": 0.0, "hole_mass_mₑ": 24, "hole_masses_by_direction_mₑ": {"at 22° from [1−10]": 9.9, "at 3° from [110]": "over 50", "normal to the ab plane": "over 50"}, "hole_density_of_states_mass_mₑ": 8.1, "effective_density_of_valence_states_at_300_K_per_cm3": 5.8e+20, "valence_top_at": "zone-boundary point k = (0, 0, 0.5)", "distance_to_the_next_valence_band_of_its_spin_eV": 0.5, "distance_to_the_valence_top_of_the_other_spin_eV": 0.35}, "structure": {"cell": {"a": 5.086, "b": 7.134, "c": 11.856, "alpha": 94.19, "beta": 92.04, "gamma": 100.44}, "sites": [["N", "2i", 0.0349, 0.723, 0.5391], ["H", "2i", 0.0084, 0.5398, 0.9063], ["H", "2i", 0.2491, 0.6988, 0.8375], ["H", "2i", 0.3507, 0.5217, 0.919], ["H", "2i", 0.3262, 0.9683, 0.416], ["H", "2i", 0.427, 0.7953, 0.033], ["H", "2i", 0.4217, 0.4227, 0.5807], ["H", "2i", 0.431, 0.157, 0.273], ["H", "2i", 0.4557, 0.6523, 0.2266], ["Cu", "1a", 0, 0, 0], ["C", "2i", 0.0375, 0.2329, 0.5725], ["C", "2i", 0.0722, 0.9425, 0.2648], ["C", "2i", 0.1379, 0.8981, 0.3737], ["C", "2i", 0.1774, 0.1496, 0.7924], ["C", "2i", 0.212, 0.6213, 0.9134], ["C", "2i", 0.2595, 0.0863, 0.217], ["C", "2i", 0.2864, 0.3214, 0.6248], ["C", "2i", 0.3541, 0.2801, 0.7317], ["O", "2i", 0.134, 0.3786, 0.4087], ["O", "2i", 0.2373, 0.7485, 0.0134], ["O", "2i", 0.246, 0.1168, 0.8932], ["O", "2i", 0.263, 0.7896, 0.5795], ["O", "2i", 0.2464, 0.1388, 0.1197]], "relaxed_in": "r²SCAN+rVV10", "starting_structure": "a measured one from the Crystallography Open Database"}, "ground_state": {"method": "r²SCAN+rVV10", "program": "dft", "energy_above_hull_meV_per_atom": 378, "magnetic_order": "ferromagnetic", "kind_of_order_is_decided_in_this_method": false}, "notes_on_the_results": {"notes": ["Holes, whose edge lies at the zone-boundary point k = (0, 0, 0.5): 9.86 mₑ at 22° from [1−10], 53 at 3° from [110] and 180 normal to the ab plane, with a harmonic mean of 23.8. Their density-of-states mass, that of one band with both spins which would hold as many carriers as all their valleys do, is 8.11 mₑ. At the edge's own wavevector, the next band of its spin lies 0.63 eV lower. Among the states within 0.1 eV of the edge, that vertical distance falls to about 0.50 eV. The other spin's edge lies about 0.35 eV lower.", "HSE06 puts the valence top at zone-boundary point k = (0, 0.5, −0.5), so the holes' masses may differ from these.", "The gap of these bands, 1.42 eV, is well under HSE06's, 2.77, but HSE06 can overstate the gaps of such compounds, so either may be the nearer.", "The remaining notes are on the crystal's structure and ground state.", "Its volume ends 8% smaller than in the measured structure from which it began. The calculation leaves out thermal and zero-point expansion.", "The magnetic order is undecided, since the lowest states are too close to rank with confidence."], "on_the_method": {"known_error": "We have no test on magnets or on crystals of molecules or on bands as narrow as its electrons' and holes', whose masses depend strongly on the functional, and whose real carriers often hop as small polarons."}}, "run_times": {"this_property": ["r²SCAN+rVV10 single point with band energies, 5 runs (45 atoms, 120 k-points, spin-polarised): from 22 s (bands at 1 k-point) to 72 s (bands at 320 k-points) on 16 vCPUs (AMD EPYC), summing to 4.7 min.", "BoltzTraP2, band interpolation and Boltzmann transport (45 atoms, 7 bands, 334 irreducible k-points): 4 s on 4 vCPUs (AMD EPYC).", "Together these used 76 vCPU-minutes."]}}